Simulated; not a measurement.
{"formula": "GdZnAsO", "space_group": "P4/nmm", "property": "relaxed structure and formation energy", "method": {"name": "r²SCAN", "program": "dft", "known_error": "On compounds other than oxides and halides in our tests, it missed measured formation enthalpies by 0.06 eV per atom and volumes by 1.6% on average. Its competing phases and elements may have used any of our builds. Put on one zero, their energies agreed within 0.13 meV per atom in nine of ten, but about one magnetic run in fifty ended in another state."}, "notes": ["A learned potential took the relaxation's first steps, and DFT finished it. No distortion of lower symmetry was looked for, except any that an order of spins or orbitals brings, so the crystal may be unstable against one.", "The hull is built from a list of measured and predicted phases of these elements, in the same method. Most of those were relaxed by a learned potential and then loosely by DFT, which in a few left the potential's cell as it was.", "Our list of phases has no other structure of this formula, so none was compared.", "The gap in r²SCAN is typically 20 to 30% too narrow, by our tests.", "r²SCAN can choose the wrong magnetic order, or give one to a crystal that really has none."], "structure": {"origin_choice": 2, "cell": {"a": 3.967, "c": 8.923}, "sites": [["Gd", "2c", 0.25, 0.25, 0.3738], ["Zn", "2a", 0.75, 0.25, 0], ["As", "2c", 0.25, 0.25, 0.822], ["O", "2b", 0.75, 0.25, 0.5]], "relaxed_in": "r²SCAN", "before_relaxation": {"source": "a calculated one from the Materials Project", "space_group": "P4/nmm", "origin_choice": 2, "cell": {"a": 4.002, "c": 9.021}, "sites": [["Gd", "2c", 0.25, 0.25, 0.3742], ["Zn", "2a", 0.75, 0.25, 0], ["As", "2c", 0.25, 0.25, 0.8217], ["O", "2b", 0.75, 0.25, 0.5]]}}, "values": {"formation_energy_eV_per_atom": -2.002, "energy_above_hull_meV_per_atom": 0, "cohesive_energy_eV_per_atom": 4.8, "band_gap_eV": 1.36, "gap_is_direct": true, "least_direct_gap_eV": 1.36, "density_g_per_cm3": 7.42, "volume_Å3_per_atom": 17.55, "magnetic_order": "antiferromagnetic", "kind_of_order_is_decided_in_this_method": true, "net_moment_μB_per_formula_unit": 0.0, "dimensions_of_bonding": 3, "is_polar": false, "nearest_neighbours_Å": {"Gd–O": 2.28, "Zn–As": 2.54}, "neighbours": {"Gd": "4 O at 2.28 Å and 4 As at 3.30 Å [1 more As at 4.00 Å]", "Zn": "4 As at 2.54 Å and 4 Zn at 2.80 Å [ZnAs₄ tetrahedron, angles 103 to 113°]", "As": "4 Zn at 2.54 Å and 4 Gd at 3.30 Å", "O": "4 Gd at 2.28 Å"}, "shortest_distances_of_other_pairs_Å": {"Gd–Gd": 3.6, "Gd–Zn": 3.88}, "lowest_mixture_of_other_formulas": [{"formula": "GdZn3As3", "space_group": "Ama2", "share_of_atoms": 0.583, "formation_energy_eV_per_atom": -0.672, "structure_is_by_analogy": true}, {"formula": "Gd2O3", "space_group": "Ia-3", "share_of_atoms": 0.417, "formation_energy_eV_per_atom": -3.722, "structure_is_from": "the Materials Project"}], "energy_above_that_mixture_meV_per_atom": -59}, "notes_on_the_results": {"notes": ["Through its 4 As and 4 O, Gd shares faces with 4 Gd, edges with 4 Gd and 4 Zn, and corners with 4 Gd and 8 Zn. Through its 4 As, Zn shares edges with 4 Gd and 4 Zn, and corners with 8 Gd and 4 Zn (Zn–As–Zn 103°).", "The formation energy is relative to ferromagnetic hcp Gd, hcp Zn, black As (not its usual form) and O₂ molecules.", "The relaxed crystal is itself among the listed phases, one from the Materials Project, and the Materials Project or the COD lists a sample in its space group.", "The band gap is direct, at Γ."]}, "run_times": {"relaxation_and_ground_state": ["r²SCAN single point, 10 runs (spin-polarised): from 8 s (8 atoms, 64 k-points, light settings) to 28 s (32 atoms, 16 k-points, light settings) on 4 vCPUs (AMD EPYC), summing to 2.4 min.", "r²SCAN relaxation (8 atoms, 64 k-points, spin-polarised, 6 steps): 12 s on 4 vCPUs (AMD EPYC).", "r²SCAN single point with band energies, 2 runs (8 atoms, 294 k-points, spin-polarised): 26 s (bands at 3 k-points) and 42 s (bands at 63 k-points) on 4 vCPUs (AMD EPYC).", "Together these used 15 vCPU-minutes."]}}